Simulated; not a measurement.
{"formula": "Cs2RbK(TeO3)2", "space_group": "P-3m1", "property": "refractive index and optical absorption", "method": {"name": "r²SCAN by independent particles, moved to HSE06's gap, without excitons, local fields, phonons or spin–orbit coupling", "program": "dft", "known_error": "In our tests on 54 crystals with direct gaps over 1.2 eV, it missed the refractive index measured below the gap by 3% on average, while Abbe numbers were about a quarter too high, and absorption near the edge was often only half the measured."}, "notes": ["If p, d or f levels of Te form a band edge, spin–orbit coupling mixes them, which can brighten a weak or forbidden transition, though not one that parity forbids, and can shrink the spread between polarisations.", "The remaining notes are on the crystal's structure and ground state.", "The gap in r²SCAN is typically 20 to 30% too narrow, by our tests."], "structure": {"cell": {"a": 6.514, "c": 7.702}, "sites": [["Cs", "2d", "1/3", "2/3", 0.3584], ["Rb", "1a", 0, 0, 0], ["K", "1b", 0, 0, 0.5], ["Te", "2d", "1/3", "2/3", 0.8361], ["O", "6i", 0.1862, 0.8138, 0.7276]], "relaxed_in": "r²SCAN", "starting_structure": "a calculated one from the Open Quantum Materials Database"}, "values": {"refractive_index_at_long_wavelengths": 1.73, "electronic_permittivity": 2.99, "refractive_index_at_589_nm": 1.76, "refractive_index_at_589_nm_by_polarisation": {"across c": 1.79, "along c": 1.7}, "birefringence_at_long_wavelengths": 0.079, "birefringence_at_589_nm": 0.09, "abbe_number": 30, "onset_of_direct_absorption_at_1_per_μm_eV": 4.81, "onset_above_band_gap_eV": 0.14, "onset_of_direct_absorption_at_10_per_μm_eV": 4.87, "direct_absorption_at_589_nm_per_μm": 0, "efficiency_of_an_ideal_solar_cell_0.5_μm_thick_by_direct_absorption_percent": 0.0}, "ground_state": {"method": "r²SCAN", "program": "dft", "energy_above_hull_meV_per_atom": 0, "magnetic_order": "none"}, "notes_on_the_results": {"notes": ["Every transition is moved up by 0.83 eV, which makes the least direct gap 4.81 eV, as in HSE06. The band gap in HSE06 is 4.67 eV, and without phonons nothing is absorbed between the two.", "The transition across r²SCAN's least direct gap, at H, is weak: its Kane energy 2|p|²/m is 0.39 eV, as a mean over polarisations (0.58 across c and 0.00 along c). That is summed over the 2 transitions within about 0.03 eV of the lowest. The first transition at that point whose mean Kane energy is 1 eV or more lies 0.97 eV higher. But absorption is strong just above that gap, so the transition across the least direct gap doesn't describe the edge.", "Some polarisation reaches 1 per μm at 4.81 eV, and at 4.90 eV all of them do, a spread of 0.09 eV. By axis, it is first reached at 4.81 eV across c and 4.90 eV along c.", "Up to 12 eV, the mean ε₂, smoothed by 0.1 eV, has 5 peaks, of which the lowest in energy and the most prominent are 2.1 at 5.4 eV, 4.0 at 8.4 eV, 2.8 at 9.5 eV and 2.8 at 10.6 eV.", "The onsets share the error of HSE06's gap. In our tests on crystals other than halides to which it gave 4 to 6 eV, HSE06 missed 14 measured band gaps by 0.4 eV on average, nearly always too narrow, and 28 edges of absorption by as much, either way.", "The remaining notes are on the crystal's structure and ground state.", "The crystal's relaxation began in space group P321 with 12 atoms in the primitive cell, and ended within 0.03 Å of the higher symmetry of space group P-3m1."]}, "run_times": {"this_property": ["HSE06 single point with band energies (12 atoms, 18 k-points, bands at 3 k-points): 48 s on 16 vCPUs (Intel Xeon).", "r²SCAN single point with independent-particle optics (12 atoms, 72 k-points, 105 bands, k·p interpolation between the k-points): 69 s on 4 vCPUs (Intel Xeon).", "r²SCAN single point with independent-particle optics (12 atoms, 72 k-points, 1 k-point for the optics, 27 empty bands): 28 s on 4 vCPUs (Intel Xeon).", "Together these used 19 vCPU-minutes."]}}